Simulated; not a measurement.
{"formula": "HgIn2NpCl6", "space_group": "R3", "property": "magnetic ground state among collinear orders", "method": {"name": "r²SCAN+rVV10", "program": "dft", "known_error": "On compounds of Ce, Yb and the actinides in our tests, it told rightly whether a magnet has a net moment or is an antiferromagnet in 29 of 41, and gave moments to 30 of 43 that have no magnetic order."}, "notes": ["The moments are spins alone, and a site's is that within a sphere whose radius is about 0.4 of its atom's shortest bond.", "The values with spin–orbit coupling rest on a further run, with no atom moved and the spins started along c. All the others leave it out. A small change in an actinide's spin doesn't show that the coupling matters little.", "A partly filled 5f shell has several states in r²SCAN, and a calculation can end in one that is up to 0.1 eV per atom above the lowest, with another gap and another ranking of the magnetic orders.", "The moments on neptunium are the spins alone, without the orbital moment, which opposes the spin and is usually as large or larger. The real moments on neptunium, and their order, may be quite different, or they may vanish.", "r²SCAN puts the filled 5f levels of neptunium too high and the empty ones too low, so the real gap may be much wider than r²SCAN's, as it was by 1.5 to 2 eV in our tests of three dioxides."], "caution": "Some of these results are doubtful; see the notes after them.", "values": {"magnetic_order": "ferromagnetic", "kind_of_order_is_decided_in_this_method": false, "net_moment_μB_per_formula_unit": 3.0, "magnetisation_T": 0.1, "site_moments_μB": {"Np": 2.88}, "with_spin_orbit": {"sizes_of_spin_moments_μB": {"Np": 2.73}, "net_spin_moment_μB_per_formula_unit": 2.87}, "without_it_on_the_same_k_points": {"sizes_of_spin_moments_μB": {"Np": 2.88}, "net_spin_moment_μB_per_formula_unit": 3.0}, "list_of_orders": [{"order": "spins opposed in 2/3 of the Np–Np pairs at 7.27 Å and 1/3 at 8.65 Å", "energy_meV_per_magnetic_atom": 0.0}, {"order": "spins opposed in 2/3 of the Np–Np pairs at 7.27 Å and 2/3 at 8.65 Å", "energy_meV_per_magnetic_atom": 0.0}, {"order": "parallel spins", "energy_meV_per_magnetic_atom": 0}, {"order": "spins opposed in none of the Np–Np pairs at 7.27 Å and all at 8.65 Å", "energy_meV_per_magnetic_atom": 0.2}]}, "structure": {"cell": {"a": 7.269, "c": 22.682}, "sites": [["Hg", "3a", 0, 0, 0], ["In", "3a", 0, 0, 0.149], ["In", "3a", 0, 0, 0.6886], ["Np", "3a", 0, 0, 0.5123], ["Cl", "9b", 0.0946, 0.3286, 0.4458], ["Cl", "9b", 0.1008, 0.764, 0.2451]], "relaxed_in": "r²SCAN+rVV10", "starting_structure": "a calculated one from the Alexandria database"}, "ground_state": {"method": "r²SCAN+rVV10", "program": "dft", "energy_above_hull_meV_per_atom": 172}, "notes_on_the_results": {"notes": ["By their coarse meshes of k-points, the list's energies can be several meV off.", "The crystal's relaxation moved far from the starting structure.", "The magnetic order is undecided, since the lowest states are too close to rank with confidence. One of them has opposed spins and no net moment, and the values are for another. The spins lie 7.3 Å or more apart and hardly couple, so they would be paramagnetic at all but the lowest temperatures.", "This is the lowest state found from nine collinear starts. The list's distances and energies, per Np, are from rougher runs with fewer k-points, on the structure relaxed from parallel spins. With the full k-points, and relaxed only where that promised a gain, the best other state lies within 0.1 meV per Np of it. The gap depends on the order: in r²SCAN+rVV10 and on the same k-points, another state, with opposed spins and no net moment, has a gap that is 0.07 eV wider. The list leaves out the state without moments, which lies at +2515."]}}